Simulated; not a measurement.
{"formula": "MgZn7Se8", "space_group": "F-43m", "property": "a dopant's or impurity's charge states, levels and formation energy", "of": {"defect": "Sn on Se's site", "site": ["Se", "16e", 0.6251, 0.6251, 0.6251]}, "series": ["Guests on Se's site in MgZn7Se8 (F-43m)", "Sn on Se's site in different crystals"], "results": {"r²SCAN": {"method": {"name": "r²SCAN supercell at one k-point, searched from several starting structures in PBEsol, corrected for its size, and set against HSE06's band edges, with the energies of the states that are stable or nearly so from a larger supercell of 128 atoms", "program": "VASP 6.6.1 for the supercells and the alignment of the band edges, and our DFT code for the host's permittivities, gap in HSE06 and competing phases, with our own scripts for the search, the relaxations and the size correction", "known_error": "As it's run here, against 16 measured levels of s and p elements on a site (12 in Si or Ge), this method was 0.09 eV off on average, or 7% of the gap (34% at worst), where guessing mid-gap is 31% off. That passed our mark. It gave no value for 2 more. The tests of the method as it's run here weren't blind: the calculation, and our rules for which values count, were refined after results on those cases had been seen, though nothing was fitted to them. Localised holes have come out as much as 0.8 eV too deep, which for Zn in Ga₂O₃ was 108% of the measured depth. Formation energies were checked only for 8 interstitial 3d metals in Si, and were 0.43 eV (16%) from measured ones on average, and mostly too low.", "formation_energies": "They are VASP's, all raised by 0.03 eV, which is our DFT code's difference from it on single points at a charge of 0, each with its own elements. That is because VASP's PAW files here are lighter."}, "values": {"host_band_gap_in_HSE06_eV": 2.5, "stable_charges": [4, 2, 1, 0, -1, -2], "further_charges_may_be_stable": true, "transition_levels": [{"charges": "+4/+2", "above_valence_band_eV": 0.35, "below_conduction_band_eV": 2.15}, {"charges": "+2/+1", "above_valence_band_eV": 0.44, "below_conduction_band_eV": 2.06}, {"charges": "+1/0", "above_valence_band_eV": 1.19, "below_conduction_band_eV": 1.3}, {"charges": "0/-1", "above_valence_band_eV": null, "below_conduction_band_eV": null}, {"charges": "-1/-2", "rests_on": "the carrier's orbital in the distorted cell without it, which avoids self-interaction", "above_valence_band_eV": 2.39, "below_conduction_band_eV": 0.11, "kind": "hole localised at the defect"}], "formation_energy_with_fermi_level_at_valence_band_top_eV": {"+4": 0.05, "+3": 0.51, "+2": 0.75, "+1": 1.18, "0": 2.37, "-1": 4.04, "-2": 6.43}, "formation_energy_with_fermi_level_in_mid_gap_eV": 2.37, "growth_for_these_energies": {"favours_the_defect": "most", "chemical_potentials_from_elements_at_0_K_eV": {"Sn": 0.0, "Se": -1.7}, "in_equilibrium_with": ["the phases into which the crystal would decompose, in its place", "elemental Sn", "elemental Zn", "solid ZnSe from the Materials Project"]}, "unpaired_electrons": {"+4": 0, "+2": null, "+1": null, "0": 2, "-1": 1, "-2": 0}, "capture_of_a_carrier": {"charge_before": 1, "captures": "electron", "zero_phonon_line_eV": 1.31, "relaxation_energy_eV": 0.46, "mean_phonon_energy_meV": 21, "huang_rhys_factor": 21.9, "classical_barrier_to_nonradiative_capture_eV": 0.39, "emission_peak_if_radiative_eV": 0.85, "emission_width_at_300_K_eV": 0.37}}, "bader_charges": {"method": "Bader's partition of r²SCAN's density in our DFT code, on VASP's structures and spins, in units of e. They are usually much smaller than formal charges.", "by_the_cell's_charge": {"+4": {"guest": 0.89, "atom_that_it_replaces": -0.84, "nearest_neighbours": [{"element": "Zn", "count": 3, "mean_charge": 0.81, "in_the_perfect_crystal": 0.84}, {"element": "Se", "count": 3, "mean_charge": -0.92, "in_the_perfect_crystal": -0.97}]}, "+2": {"guest": 0.31, "atom_that_it_replaces": -0.84, "nearest_neighbours": [{"element": "Zn", "count": 3, "mean_charge": 0.69, "in_the_perfect_crystal": 0.84}]}, "+1": {"guest": 0.02, "atom_that_it_replaces": -0.84, "nearest_neighbours": [{"element": "Zn", "count": 4, "mean_charge": 0.68, "in_the_perfect_crystal": 0.84}]}, "0": {"guest": -0.11, "atom_that_it_replaces": -0.84, "nearest_neighbours": [{"element": "Zn", "count": 4, "mean_charge": 0.62, "in_the_perfect_crystal": 0.84}]}, "−2": {"guest": -0.28, "atom_that_it_replaces": -0.84, "nearest_neighbours": [{"element": "Zn", "count": 4, "mean_charge": 0.49, "in_the_perfect_crystal": 0.84}]}}}, "second_code": {"method": "Our DFT code repeated the stable states in r²SCAN as single points on VASP's structures and spins, with its own PAW files and its own energies of the elements. It then searched each for a lower electronic state, with the spin free and the atoms held. The structures, the band edges, any change in a larger supercell and any hydrogen-like estimate are taken from the first calculation, so those aren't checked. For a localised carrier only the closed shell at its structure was repeated, since its energy is taken from that.", "levels_above_valence_band": {"(+4/+2)": {"VASP_eV": 0.35, "dft_eV": 0.37, "difference_as_percent_of_the_gap": 1.0}, "(+2/+1)": {"VASP_eV": 0.44, "dft_eV": 0.45, "difference_as_percent_of_the_gap": 0.4}, "(+1/0)": {"VASP_eV": 1.19, "dft_eV": 1.19, "difference_as_percent_of_the_gap": 0.1}, "(−1/−2)": {"VASP_eV": 2.39, "dft_eV": 2.38, "difference_as_percent_of_the_gap": -0.4}}, "formation_energy_from_the_elements_in_mid_gap": {"VASP_eV": 4.05, "dft_eV": 4.08, "difference_as_percent": 0.7}, "search_by_charge": {"+4": "It found no state more than 0.05 eV lower.", "+2": "It found no state more than 0.05 eV lower.", "+1": "It found no state more than 0.05 eV lower.", "0": "It found no state more than 0.05 eV lower.", "−2": "It found no state more than 0.05 eV lower."}}}, "HSE06": {"method": {"name": "HSE06 supercell at one k-point, with the atoms relaxed from where r²SCAN left them after a search in PBEsol, and corrected for its size, with r²SCAN's changes of energy in a larger supercell of 128 atoms", "program": "Our DFT code, after the semilocal runs in VASP 6.6.1, with our own scripts for the search, the relaxations and the size correction", "known_error": "As it's run here, against 18 measured levels of s and p elements on a site (13 in Si or Ge), this method was 0.08 eV off on average, or 9% of the gap (36% at worst), and mostly too high, where guessing mid-gap is 32% off. That passed our mark. The tests of the method as it's run here weren't blind: the calculation, and our rules for which values count, were refined after results on those cases had been seen, though nothing was fitted to them. It usually binds a localised hole less deeply than the study in r²SCAN does."}, "values": {"host_band_gap_eV": 2.5, "stable_charges": [4, 1, 0, -1, -2], "further_charges_may_be_stable": true, "transition_levels": [{"charges": "+4/+1", "above_valence_band_eV": 0.48, "below_conduction_band_eV": 2.01}, {"charges": "+1/0", "above_valence_band_eV": 1.24, "below_conduction_band_eV": 1.25}, {"charges": "0/-1", "above_valence_band_eV": 1.69, "below_conduction_band_eV": 0.81}, {"charges": "-1/-2", "above_valence_band_eV": 2.43, "below_conduction_band_eV": 0.06}], "capture_of_a_carrier": {"charge_before": 1, "captures": "electron", "zero_phonon_line_eV": 1.25, "relaxation_energy_eV": 0.48, "mean_phonon_energy_meV": 21, "huang_rhys_factor": 22.9, "classical_barrier_to_nonradiative_capture_eV": 0.31, "emission_peak_if_radiative_eV": 0.77, "emission_width_at_300_K_eV": 0.38}}}, "DD-RSH-CAM": {"method": {"name": "DD-RSH-CAM supercell at one k-point, with the atoms relaxed from where r²SCAN left them after a search in PBEsol, and corrected for its size, with r²SCAN's changes of energy in a larger supercell of 128 atoms", "program": "Our DFT code, after the semilocal runs in VASP 6.6.1, with our own scripts for the search, the relaxations and the size correction", "known_error": "As it's run here, against 16 measured levels of s and p elements on a site (13 in Si or Ge), this method was 0.10 eV off on average, or 10% of the gap (42% at worst), and mostly too high, where guessing mid-gap is 31% off. That passed our mark. It gave no value for 2 more. The tests of the method as it's run here weren't blind: the calculation, and our rules for which values count, were refined after results on those cases had been seen, though nothing was fitted to them. Localised holes have come out over 1 eV too deep, which for Li in MgO is over 150% of the measured depth."}, "values": {"host_band_gap_eV": 3.2, "stable_charges": [4, 1, 0, -1, -2], "further_charges_may_be_stable": true, "transition_levels": [{"charges": "+4/+1", "above_valence_band_eV": 0.81, "below_conduction_band_eV": 2.39}, {"charges": "+1/0", "above_valence_band_eV": 1.64, "below_conduction_band_eV": 1.56}, {"charges": "0/-1", "above_valence_band_eV": 2.1, "below_conduction_band_eV": 1.1}, {"charges": "-1/-2", "above_valence_band_eV": 2.88, "below_conduction_band_eV": 0.33}]}}}, "formation_energy_from_the_elements_in_mid_gap": {"about": "The guest comes from its element at 0 K, and any atom that it replaces returns to its own, so no compound limits their chemical potentials. The Fermi level is in the middle of HSE06's gap, and each method has its own lowest charge there. The elements have r²SCAN's structures and magnetic orders in each method, but for weak moments and moves worth under 0.05 eV, and any change that r²SCAN found in a larger supercell is added in each. Unless it's noted otherwise, the r²SCAN and rev-vdW-DF2 values are VASP's, shifted by our DFT code's difference from it on single points in r²SCAN. The HSE06 value comes from the same code and supercells as its levels, with no dispersion forces. The rev-vdW-DF2 value comes from single points in VASP on r²SCAN's structures and spins, at each charge within 0.5 eV of the lowest in r²SCAN. HSE06's and rev-vdW-DF2's formation energies haven't been checked against measurements.", "r²SCAN": {"program": "VASP, shifted towards our DFT code", "charge": 0, "energy_eV": 4.08}, "HSE06": {"program": "our DFT code", "charge": 0, "energy_eV": 4.34, "by_charge_with_fermi_level_at_valence_band_top_eV": {"+4": 1.65, "+1": 3.1, "0": 4.34, "−1": 6.03, "−2": 8.46}}, "rev-vdW-DF2": {"program": "VASP, shifted towards our DFT code", "charge": 0, "energy_eV": 3.76}, "agreement": {"on_the_sign": "they agree", "spread_eV": 0.58, "spread_as_percent_of_the_mean_size": 14}}, "explaining_quantities": {"about": "These are for the first supercell, and the charges that came out stable, except those whose energy is only an estimate. Each functional relaxes from the last one's structure, and stops once it's predicted to gain under 8 meV more (16 in r²SCAN, after its first step), so distances may be a few hundredths of an Å off its own minimum, or still the last one's. One k-point can split bonds that should be equal, by as much as 6% for a soft centre in a narrow gap, and so a splitting of that size doesn't show a real distortion. A guest's move off its site may be false too. Orbitals are Kohn–Sham ones at the supercell's one k-point, which misses the band edges, and count from that functional's own valence-band top with no correction for the cell's charge, so they aren't transition levels. The nearest atoms needn't all be bonded.", "host_band_edges_on_r²SCAN's_structure_with_the_mean_potentials_aligned": {"r²SCAN": {"valence_band_top_eV": 0.0, "conduction_band_bottom_eV": 1.95}, "HSE06": {"valence_band_top_eV": -0.34, "conduction_band_bottom_eV": 2.16}}, "host_static_permittivity_in_r²SCAN_principal_values": [9.2, 9.2, 9.2], "r²SCAN": {"moments_and_shares": "within VASP's atomic spheres", "nearest_atoms_of_the_replaced_atom_Å": {"Zn": [2.47, 2.47, 2.47, 2.47]}, "by_charge": {"+4": {"nearest_atoms_Å": {"Se": [2.76, 2.76, 2.77], "Zn": [3.12, 3.17, 3.18]}, "guest_off_its_site_Å": 1.72, "largest_move_of_a_host_atom_Å": 0.75, "the_cell's_moment_μB": 0, "highest_filled_orbital": {"eV": -0.29, "percent_on_the_guest": 0}, "lowest_empty_orbital": {"eV": 1.86, "percent_on_the_guest": 39}}, "+2": {"is_settled": false, "nearest_atoms_Å": {"Zn": [2.73, 2.73, 2.75], "Se": [3.58]}, "guest_off_its_site_Å": 0.55, "largest_move_of_a_host_atom_Å": 0.62, "the_cell's_moment_μB": 2, "moment_on_the_guest_μB": 0.55, "highest_filled_orbital": {"eV": 0.28, "percent_on_the_guest": 30}, "lowest_empty_orbital": {"eV": 0.99, "percent_on_the_guest": 42}}, "+1": {"is_settled": false, "nearest_atoms_Å": {"Zn": [2.75, 2.75, 2.75, 2.77]}, "guest_off_its_site_Å": 0.01, "largest_move_of_a_host_atom_Å": 0.3, "the_cell's_moment_μB": 3, "moment_on_the_guest_μB": 0.81, "highest_filled_orbital": {"eV": 0.41, "percent_on_the_guest": 32}, "lowest_empty_orbital": {"eV": 1.22, "percent_on_the_guest": 41}}, "0": {"no_atom_moved_in_this_functional": true, "nearest_atoms_Å": {"Zn": [2.52, 2.65, 2.66, 2.66]}, "guest_off_its_site_Å": 0.06, "largest_move_of_a_host_atom_Å": 0.18, "the_cell's_moment_μB": 2, "moment_on_the_guest_μB": 0.51, "highest_filled_orbital": {"eV": 0.73, "percent_on_the_guest": 38}, "lowest_empty_orbital": {"eV": 1.46, "percent_on_the_guest": 37}}, "-1": {"nearest_atoms_Å": {"Zn": [2.49, 2.5, 2.52, 2.64]}, "guest_off_its_site_Å": 0.05, "largest_move_of_a_host_atom_Å": 0.16, "percent_of_the_trapped_carrier_on_the_guest": 36}, "-2": {"nearest_atoms_Å": {"Zn": [2.46, 2.46, 2.46, 2.47]}, "guest_off_its_site_Å": 0.04, "largest_move_of_a_host_atom_Å": 0.1, "the_cell's_moment_μB": 0, "highest_filled_orbital": {"eV": 1.37, "percent_on_the_guest": 33}, "lowest_empty_orbital": {"eV": 2.98, "percent_on_the_guest": 2}}}}, "HSE06": {"moments_and_shares": "Hirshfeld's and Voronoi's, in our DFT code", "nearest_atoms_of_the_replaced_atom_Å": {"Zn": [2.47, 2.47, 2.47, 2.47]}, "by_charge": {"+4": {"nearest_atoms_Å": {"Se": [2.73, 2.74, 2.74], "Zn": [3.14, 3.18, 3.18]}, "guest_off_its_site_Å": 1.76, "largest_move_of_a_host_atom_Å": 0.76, "the_cell's_moment_μB": 0, "highest_filled_orbital": {"eV": -0.32, "percent_on_the_guest": 0}, "lowest_empty_orbital": {"eV": 2.4, "percent_on_the_guest": 28}}, "+1": {"nearest_atoms_Å": {"Zn": [2.77, 2.77, 2.77, 2.79]}, "guest_off_its_site_Å": 0.01, "largest_move_of_a_host_atom_Å": 0.32, "the_cell's_moment_μB": 3, "moment_on_the_guest_μB": 1.36, "highest_filled_orbital": {"eV": 0.48, "percent_on_the_guest": 32}, "lowest_empty_orbital": {"eV": 1.8, "percent_on_the_guest": 36}}, "0": {"nearest_atoms_Å": {"Zn": [2.53, 2.69, 2.69, 2.7]}, "guest_off_its_site_Å": 0.08, "largest_move_of_a_host_atom_Å": 0.21, "the_cell's_moment_μB": 2, "moment_on_the_guest_μB": 0.84, "highest_filled_orbital": {"eV": 0.93, "percent_on_the_guest": 33}, "lowest_empty_orbital": {"eV": 2.1, "percent_on_the_guest": 34}}, "-1": {"nearest_atoms_Å": {"Zn": [2.51, 2.52, 2.53, 2.67]}, "guest_off_its_site_Å": 0.08, "largest_move_of_a_host_atom_Å": 0.18, "the_cell's_moment_μB": 1, "moment_on_the_guest_μB": 0.4, "highest_filled_orbital": {"eV": 1.29, "percent_on_the_guest": 30}, "lowest_empty_orbital": {"eV": 2.31, "percent_on_the_guest": 32}}, "-2": {"nearest_atoms_Å": {"Zn": [2.48, 2.48, 2.49, 2.49]}, "guest_off_its_site_Å": 0.03, "largest_move_of_a_host_atom_Å": 0.1, "the_cell's_moment_μB": 0, "highest_filled_orbital": {"eV": 1.59, "percent_on_the_guest": 29}, "lowest_empty_orbital": {"eV": 3.55, "percent_on_the_guest": 1}}}}, "DD-RSH-CAM": {"moments_and_shares": "Hirshfeld's and Voronoi's, in our DFT code", "nearest_atoms_of_the_replaced_atom_Å": {"Zn": [2.47, 2.47, 2.47, 2.47]}, "by_charge": {"+4": {"nearest_atoms_Å": {"Se": [2.74, 2.74, 2.74], "Zn": [3.14, 3.18, 3.18]}, "guest_off_its_site_Å": 1.74, "largest_move_of_a_host_atom_Å": 0.76, "the_cell's_moment_μB": 0, "highest_filled_orbital": {"eV": -0.32, "percent_on_the_guest": 0}, "lowest_empty_orbital": {"eV": 2.92, "percent_on_the_guest": 28}}, "+1": {"nearest_atoms_Å": {"Zn": [2.79, 2.79, 2.79, 2.81]}, "guest_off_its_site_Å": 0.01, "largest_move_of_a_host_atom_Å": 0.34, "the_cell's_moment_μB": 3, "moment_on_the_guest_μB": 1.42, "highest_filled_orbital": {"eV": 0.59, "percent_on_the_guest": 36}, "lowest_empty_orbital": {"eV": 2.38, "percent_on_the_guest": 38}}, "0": {"nearest_atoms_Å": {"Zn": [2.56, 2.71, 2.71, 2.72]}, "guest_off_its_site_Å": 0.09, "largest_move_of_a_host_atom_Å": 0.23, "the_cell's_moment_μB": 2, "moment_on_the_guest_μB": 0.88, "highest_filled_orbital": {"eV": 1.18, "percent_on_the_guest": 35}, "lowest_empty_orbital": {"eV": 2.7, "percent_on_the_guest": 36}}, "-1": {"nearest_atoms_Å": {"Zn": [2.51, 2.53, 2.54, 2.67]}, "guest_off_its_site_Å": 0.08, "largest_move_of_a_host_atom_Å": 0.19, "the_cell's_moment_μB": 1, "moment_on_the_guest_μB": 0.42, "highest_filled_orbital": {"eV": 1.5, "percent_on_the_guest": 32}, "lowest_empty_orbital": {"eV": 2.88, "percent_on_the_guest": 33}}, "-2": {"nearest_atoms_Å": {"Zn": [2.48, 2.48, 2.48, 2.49]}, "guest_off_its_site_Å": 0.03, "largest_move_of_a_host_atom_Å": 0.1, "the_cell's_moment_μB": 0, "highest_filled_orbital": {"eV": 1.8, "percent_on_the_guest": 31}, "lowest_empty_orbital": {"eV": 4.24, "percent_on_the_guest": 1}}}}}, "structure": {"host": {"relaxed_in": "r²SCAN", "relaxed_by": "our DFT code", "cell": {"a": 11.404}, "sites": [["Mg", "4a", 0, 0, 0], ["Zn", "4b", 0.5, 0.5, 0.5], ["Zn", "24g", 0.0001, 0.25, 0.25], ["Se", "16e", 0.128, 0.128, 0.128], ["Se", "16e", 0.6251, 0.6251, 0.6251]], "starting_structure": "an ordered model of a disordered alloy, made by putting other elements into a structure from the Materials Project or the Crystallography Open Database and relaxing it with the learned potential PET-OMat"}, "defect_in_r²SCAN": {"supercell_vectors_Å": [[0.0, 11.404, 0.0], [-11.404, 0.0, 0.0], [0.0, 0.0, 11.404]], "the_16_nearest_atoms_from_the_guest_by_charge_Å": {"+4": [["Se", -1.84, -1.84, -0.92], ["Se", -1.84, 0.97, 1.82], ["Se", 0.97, -1.84, 1.82], ["Zn", -0.81, -0.81, -2.9], ["Zn", -0.79, 2.95, 0.87], ["Zn", 2.95, -0.79, 0.86], ["Zn", -0.45, -3.46, 0.47], ["Zn", -3.46, -0.46, 0.47], ["Mg", -0.43, -0.44, 3.48], ["Se", -1.88, 1.05, -3.83], ["Se", -1.91, 3.85, -0.97], ["Se", 1.05, -1.89, -3.83], ["Se", 3.85, -1.92, -0.97], ["Se", 1.07, 3.89, 1.94], ["Se", 3.89, 1.07, 1.94], ["Zn", -3.34, 2.44, -2.39]], "+2, not settled": [["Zn", -2.01, -1.29, -1.32], ["Zn", 1.3, -1.29, 2.03], ["Zn", 1.33, 2.01, -1.34], ["Se", 2.49, -2.55, 0.32], ["Se", -0.31, -2.53, -2.56], ["Zn", -2.11, 2.11, 2.1], ["Se", 2.52, 0.34, -2.62], ["Se", -0.32, -2.61, 3.16], ["Se", -3.21, -2.57, 0.32], ["Se", 2.58, 0.36, 3.2], ["Se", 2.58, 3.22, 0.32], ["Se", -0.3, 3.18, -2.63], ["Se", -3.21, 0.35, -2.6], ["Zn", 1.1, -3.99, -1.13], ["Mg", 3.99, -1.1, -1.13], ["Zn", 1.1, -1.11, -4.02]], "+1, not settled": [["Zn", -1.58, -1.58, -1.6], ["Zn", 1.6, -1.59, 1.57], ["Zn", -1.59, 1.6, 1.57], ["Zn", 1.6, 1.6, -1.6], ["Se", -2.88, -2.88, 0.0], ["Se", 0.03, -2.92, 2.83], ["Se", -2.92, 0.03, 2.83], ["Se", 2.89, 0.02, 2.87], ["Se", 0.02, 2.89, 2.87], ["Se", 2.89, 2.89, 0.01], ["Se", -2.88, 0.02, -2.89], ["Se", 0.02, -2.88, -2.89], ["Se", 0.02, 2.85, -2.93], ["Se", 2.86, -2.92, 0.0], ["Se", -2.92, 2.86, 0.0], ["Se", 2.85, 0.02, -2.93]], "0": [["Zn", 1.44, 1.45, -1.46], ["Zn", 1.41, -1.6, 1.57], ["Zn", -1.59, -1.59, -1.42], ["Zn", -1.6, 1.42, 1.57], ["Se", 2.82, -0.04, 2.88], ["Se", -0.04, 2.82, 2.88], ["Se", 2.86, 2.86, 0.0], ["Se", 2.78, -2.94, 0.05], ["Se", -2.95, 2.79, 0.05], ["Se", -2.9, -0.04, -2.84], ["Se", 2.82, 0.02, -2.92], ["Se", -0.03, -2.9, -2.84], ["Se", 0.02, 2.83, -2.92], ["Se", -3.0, -0.04, 2.9], ["Se", -0.04, -3.0, 2.9], ["Se", -2.95, -2.95, 0.05]], "-1": [["Zn", 1.42, 1.41, -1.49], ["Zn", -1.58, 1.4, 1.35], ["Zn", 1.39, -1.61, 1.34], ["Zn", -1.53, -1.57, -1.46], ["Se", 2.81, -0.08, 2.82], ["Se", -0.07, 2.82, 2.83], ["Se", 2.87, 2.86, -0.04], ["Se", -2.89, -0.03, -2.88], ["Se", 0.03, 2.83, -2.97], ["Se", 2.84, 0.02, -2.97], ["Se", -0.01, -2.91, -2.9], ["Se", -2.98, 0.02, 2.83], ["Se", 0.02, -3.0, 2.84], ["Se", -2.93, -2.94, 0.01], ["Se", -3.01, 2.86, -0.01], ["Se", 2.87, -3.02, -0.02]], "-2": [["Zn", -1.4, -1.4, -1.47], ["Zn", 1.46, -1.43, 1.38], ["Zn", 1.41, 1.41, -1.44], ["Zn", -1.43, 1.46, 1.39], ["Se", -2.88, -2.88, -0.06], ["Se", 0.08, -2.93, 2.83], ["Se", -2.93, 0.07, 2.83], ["Se", 0.0, 2.92, 2.88], ["Se", 2.93, 0.0, 2.88], ["Se", 2.9, 2.9, -0.04], ["Se", -2.94, 2.89, 0.0], ["Se", 2.87, 0.05, -2.97], ["Se", 0.05, 2.87, -2.97], ["Se", 2.89, -2.95, 0.0], ["Se", 0.01, -2.9, -2.94], ["Se", -2.9, 0.01, -2.94]]}}}, "notes": {"on all the methods": ["Charges from +4 to −2 were calculated, in a supercell of 64 atoms whose images lie 11.4 Å apart. There, at one mean-value k-point, away from Γ, VASP relaxed 137 defect structures with PBEsol, and then, with r²SCAN, the best at each charge that the defect held. A relaxation stops, often at its first step in the second functional, once it is predicted to gain under 4 meV more in the first or 8 meV in the second (16 after its first step), and that gain is counted. One that runs out of steps may have up to 50 meV left. The size correction (after Kumagai and Oba) uses a static permittivity of 9.2. Of the structures in PBEsol, 52 began from random distortions on the reported site, at charges of +4, +3, +2, +1, 0, −1 and −2. Where PBEsol left other forms near the best there, the lowest few were relaxed in r²SCAN too. Last, twelve in PBEsol began from the best structure of a nearby charge. That stage found no clearly lower state that is counted. Since the first supercell's size can decide between close structures, six more of them, at charges of +4, +3 and +2, were relaxed in r²SCAN in a larger one too. No clearly lower state came of that. Each of two sites of Se had its own search through the charges. The numbers here are for the site Se2, on which the defect costs least in r²SCAN, to within 0.05 eV, at a charge of 0.", "The levels on the other site are only for information, and are from r²SCAN's energies in the first supercell, counted from HSE06's valence-band top.", "No charge more positive than +4 was calculated, though it may reach one, so a level may be missing, and the formation energy too high.", "Only the nearest neighbours are listed, so longer bonds may be left out.", "An element's sites are numbered in the order in which the structure lists them.", "Every value leaves out spin–orbit coupling, which in r²SCAN narrows the host's gap by 0.12 eV (6%).", "The host was relaxed with its symmetry kept. On a coarser k-mesh that both codes took, VASP's gap with the supercell's PAW files differs from our DFT code's in HSE06 by −0.019 eV (−0.7%), and in DD-RSH-CAM by −0.023 eV (−0.7%).", "DD-RSH-CAM's share of exact exchange comes from the electronic permittivity in r²SCAN, and wasn't made self-consistent. Fitted to the screening in the random-phase approximation on r²SCAN's bands, its inverse range is 1.22 Å⁻¹.", "The search can still miss a lower structure. In 91 settled defects of a random sample, twelve further random starting structures at each charge that they held lowered the least energy at some Fermi level by over 0.1 eV in 11, in r²SCAN's first supercell. The median of those falls was 0.4 eV (17% of the gap), and the largest 1.9 eV. Counting unstable charges too, 27 of 424 states fell by over 0.1 eV. This record's values include no such further random structures.", "To scale any error here, 0.1 eV is 4% of this crystal's gap in HSE06. The tests and other runs of ours that the methods' notes cite mostly used earlier builds of the programs."], "on r²SCAN": ["Aligned by the mean electrostatic potential, HSE06's valence-band top lies 0.34 eV below r²SCAN's, and its conduction-band bottom 0.20 eV above r²SCAN's, whose gap is 1.95 eV with the supercell's settings. Unless it is said below, a deep level stays put while those edges move, so its depth changes by that edge's shift.", "With r²SCAN, VASP also relaxed the states that are stable or nearly so in a larger supercell, of 128 atoms whose images lie 16.1 Å apart, and corrected them likewise. That changed their energies by +0.31 eV at +4, +0.24 eV at +3, +0.07 eV at +2, +0.03 eV at +1, +0.12 eV at 0, +0.08 eV at −1, +0.02 eV at −1 with the hole trapped and +0.13 eV at −2. The results include those changes, while the structures and the relaxation that follows a capture are the first cell's. Any other charge takes the change of the nearest one that was repeated without a trapped carrier. Counting from the valence-band top, the first cell alone gave (+4/+2) at 0.47 eV; (+2/+1) at 0.48 eV; (+1/0) at 1.10 eV; (0/−1) at 1.75 eV; (−1/−2) at 2.30 eV. A still larger cell might move (+4/+2) and the formation energy by up to as much again, either way.", "The level (+4/+2) takes more than one electron at once (negative U), and there the charge +3 lies 0.12 eV higher. The level (0/−1) isn't settled, since if the localised hole comes out too deep, it comes out too near the valence band. The crossing (0/−2) doesn't depend on that, and lies 2.03 eV above the valence-band top. At the level (−1/−2) the hole is localised on and around one Sn (one with 4 Zn neighbours). Its energy is taken from the orbital that it empties, in the distorted cell with that orbital filled, since r²SCAN would spread it out, and moves with the valence-band top from r²SCAN to HSE06.", "At a charge of −2, it has 4 Zn at 2.46 Å, where Se had 4 Zn at 2.47 Å. At a charge of 0, with two unpaired electrons and 41% of the atoms' spin on one Sn, it has 4 Zn at 2.52 to 2.66 Å, where Se had 4 Zn at 2.47 Å. At a charge of +1, with three unpaired electrons and 46% of the atoms' spin on one Sn, it has 4 Zn at 2.75 to 2.77 Å, where Se had 4 Zn at 2.47 Å. At a charge of +2, with two unpaired electrons and 46% of the atoms' spin on one Sn, it has 3 Zn at 2.74 Å, where Se had 4 Zn at 2.47 Å (of which 1 Zn is now 3.64 Å away), and lies 0.5 Å off the site. At a charge of +4, it has 3 Se at 2.76 Å and 3 Zn at 3.12 to 3.18 Å, where Se had 4 Zn at 2.47 Å (of which 1 Zn is now 4.80 Å away), and lies 1.7 Å off the site, and 4 Zn atoms have moved 0.6 to 0.8 Å away from the defect's site. At a charge of −1 the defect has the localised hole. 36% of its orbital is on one Sn, with 18% on one Zn nearby. The Sn's 4 bonds to Zn, of 2.46 Å, lengthen by between 0.03 and 0.17 Å.", "These energies put the crystal 8 meV per atom above its competing phases of other formulas, which is within the functional's error, so it is taken as level with them, which narrows the chemical potentials' range or fixes them.", "At a charge of +1 the defect can capture an electron from the conduction-band bottom, which frees 1.31 eV. The atoms then move, by 3.2 amu^½ Å in mass-weighted distance, and give 0.46 eV to phonons, so the emission peaks at 0.85 eV. Of that relaxation, 0.08 eV is the correction for the cell's size, mostly for the ions' polarisation beyond it. The motion and its forces are only those within the cell. By the forces that set off that motion, the phonons' mean energy is 21 meV, and so the Huang–Rhys factor is 22. That makes the band 0.23 eV wide at half its height in the cold, and 0.37 eV at 300 K. The two states' parabolas cross 0.39 eV up, which is the classical barrier to capture without light. Any error in HSE06's gap passes into these energies. Stiff modes rule the phonons' mean energy, so the Huang–Rhys factor is a lower bound. In our tests of an earlier version of this method in GaN, emission peaks were 0.15 to 0.9 eV too low, or 4 to 26% of its gap.", "The spin isn't settled, since in the first supercell, with no unpaired electrons the charge of +2 lies only about 0.06 eV higher than with two; and with one unpaired electron the charge of +1 lies only about 0.09 eV higher than with three.", "These numbers aren't settled, and are only for information. Counted from the valence-band top, the runs put the level (0/−1) at 1.67 eV.", "The size correction reaches 2.7 eV in the first supercell, so the energy at a charge of +4 and +3 is less sure. In GaN, two holes that spread as far over their neighbours as this one still came out about 0.2 eV too deep, or 6% of its gap, in the larger supercell. The level (−1/−2) lies so near the conduction-band bottom that the charge −2 may not be stable. HSE06 often makes so wide a gap too narrow, by a few tenths of an eV or, in the widest, by over 2 eV, so levels may lie further from one edge or both than is given, and one just inside the true gap may be missed. The edges' error also passes into the formation energies of charged states, and of those with a shallow or localised carrier.", "The chemical potentials rest on energies at 0 K in r²SCAN, by our DFT code, of the elements, the host and any competing phases, each relaxed within its symmetry and searched for lower magnetic states in small cells. Those phases were picked from lists of known and predicted crystals by earlier calculations and learned potentials' estimates, so one may have been missed. Unmeasured cells that seem to be only the host with a little of the guest weren't counted."], "on HSE06": ["Our DFT code then relaxed the perfect cell and ten of the defect's structures in HSE06, on the same lattice. The perfect cell's atoms hardly moved. The valence-band top and the gap of 2.50 eV are HSE06's by our DFT code for the crystal's own cell, whose atoms were relaxed likewise, but on a k-mesh and with its symmetry kept. That hardly changed the gap.", "At each structure's end our DFT code searched for a lower electronic state, with the net spin free. The atoms were held in that search, so it can miss a state that is lower only once they have moved. For the states that count it found none more than 0.03 eV lower.", "With r²SCAN, VASP also relaxed the states that are stable or nearly so in a larger supercell, of 128 atoms whose images lie 16.1 Å apart, and corrected them likewise. That changed their energies by +0.31 eV at +4, +0.24 eV at +3, +0.07 eV at +2, +0.03 eV at +1, +0.12 eV at 0, +0.02 eV at −1 and +0.13 eV at −2. HSE06 wasn't run in that cell, and its energies at those charges are given the same changes. A still larger cell might move a level by up to as much again, either way. Any other charge takes the change of the nearest one that was repeated without a trapped carrier. Where its own hole is spread and not trapped, that state takes the change of the one without it.", "As the Fermi level rises through the gap, the defect's charge goes from +4 to +1, then 0, then −1, then −2. (+4/+1) lies 0.48 eV above the valence-band top and 2.01 eV below the conduction-band bottom. It takes more than one electron at once, but there the charge +3 lies 0.06 eV higher and +2 lies 0.01 eV higher, so near that a negative U isn't shown. (+1/0) lies 1.24 eV above the valence-band top and 1.25 eV below the conduction-band bottom. (0/−1) lies 1.69 eV above the valence-band top and 0.81 eV below the conduction-band bottom. (−1/−2) lies 2.43 eV above the valence-band top and 0.06 eV below the conduction-band bottom.", "Counting from the valence-band top, the study from r²SCAN's energies, in the same gap, has (+4/+2) at 0.35 eV; (+2/+1) at 0.44 eV; (+1/0) at 1.19 eV; (0/−1) unsettled at 1.67 eV; (−1/−2) at 2.39 eV. That study's energy at a charge of −1 isn't plain r²SCAN's, whose self-interaction tends to spread a carrier. The trapped hole's energy is taken from its orbital, as calculated in the same structure without that carrier.", "At a charge of −2, it has 4 Zn at 2.49 Å, where Se had 4 Zn at 2.47 Å. At a charge of −1, with one unpaired electron and 59% of the atoms' spin on one Sn and one Zn, it has 4 Zn at 2.51 to 2.67 Å, where Se had 4 Zn at 2.47 Å. At a charge of 0, with two unpaired electrons and 42% of the atoms' spin on one Sn, it has 4 Zn at 2.53 to 2.70 Å, where Se had 4 Zn at 2.47 Å. At a charge of +1, with three unpaired electrons and 45% of the atoms' spin on one Sn, it has 4 Zn at 2.78 Å, where Se had 4 Zn at 2.47 Å. At a charge of +4, it has 3 Se at 2.74 Å and 3 Zn at 3.14 to 3.18 Å, where Se had 4 Zn at 2.47 Å (of which 1 Zn is now 4.82 Å away), and lies 1.8 Å off the site, and 4 Zn atoms have moved 0.6 to 0.8 Å away from the defect's site.", "The defect's own relaxation in HSE06 gained 0.01 eV at +4, 0.03 eV at +3, 0.02 eV at +2, 0.01 eV at +1, 0.01 eV at 0, 0.01 eV at −1 and 0.01 eV at −2. With self-interaction taken out, the study in r²SCAN traps a hole 2.39 eV from the valence-band top, at a charge of −1. Methods can differ by half an eV or more on such a carrier, even on one structure.", "At a charge of +1 the defect can capture an electron from the conduction-band bottom, which frees 1.25 eV. The atoms then move, by 3.2 amu^½ Å in mass-weighted distance, and give 0.48 eV to phonons, so the emission peaks at 0.77 eV. Of that relaxation, 0.09 eV is the correction for the cell's size, mostly for the ions' polarisation beyond it. The motion and its forces are only those within the cell. By the forces that set off that motion, the phonons' mean energy is 21 meV, and so the Huang–Rhys factor is 23. That makes the band 0.24 eV wide at half its height in the cold, and 0.38 eV at 300 K. The two states' parabolas cross 0.31 eV up, which is the classical barrier to capture without light. Any error in HSE06's gap passes into these energies. Stiff modes rule the phonons' mean energy, so the Huang–Rhys factor is a lower bound. This hybrid's light, as it's calculated here, wasn't checked against measurement.", "That near the conduction-band bottom, and at so high a charge, (−1/−2) may not lie in the gap at all, given the error of the correction for the cell's size.", "HSE06 often makes so wide a gap too narrow, by a few tenths of an eV or, in the widest, by over 2 eV, so levels may lie further from one edge or both than is given, and one just inside the true gap may be missed."], "on DD-RSH-CAM": ["Our DFT code then relaxed the perfect cell and ten of the defect's structures in DD-RSH-CAM, on the same lattice. The perfect cell's atoms moved by up to 0.01 Å, which gained 0.02 eV, and the defect's structures were given the same moves beforehand. The valence-band top and the gap of 3.20 eV are DD-RSH-CAM's by our DFT code for the crystal's own cell, whose atoms were relaxed likewise, but on a k-mesh and with its symmetry kept. That hardly changed the gap. DD-RSH-CAM's share of exact exchange falls from 100% at short range to 16% at long range, which is the inverse of the crystal's electronic permittivity, and is half way between at 0.4 Å.", "At each structure's end our DFT code searched for a lower electronic state, with the net spin free. The atoms were held in that search, so it can miss a state that is lower only once they have moved. For the states that count it found none more than 0.03 eV lower.", "With r²SCAN, VASP also relaxed the states that are stable or nearly so in a larger supercell, of 128 atoms whose images lie 16.1 Å apart, and corrected them likewise. That changed their energies by +0.31 eV at +4, +0.24 eV at +3, +0.07 eV at +2, +0.03 eV at +1, +0.12 eV at 0, +0.02 eV at −1 and +0.13 eV at −2. DD-RSH-CAM wasn't run in that cell, and its energies at those charges are given the same changes. A still larger cell might move a level by up to as much again, either way. Any other charge takes the change of the nearest one that was repeated without a trapped carrier. Where its own hole is spread and not trapped, that state takes the change of the one without it.", "As the Fermi level rises through the gap, the defect's charge goes from +4 to +1, then 0, then −1, then −2. (+4/+1) lies 0.81 eV above the valence-band top and 2.39 eV below the conduction-band bottom.", "Counting from the valence-band top, the study from r²SCAN's energies, in HSE06's gap of 2.5 eV, has (+4/+2) at 0.35 eV; (+2/+1) at 0.44 eV; (+1/0) at 1.19 eV; (0/−1) unsettled at 1.67 eV; (−1/−2) at 2.39 eV. That puts (+4/+2) 2.15 eV, (+2/+1) 2.06 eV, (+1/0) 1.31 eV and (−1/−2) 0.11 eV below HSE06's conduction-band bottom. That study's energy at a charge of −1 isn't plain r²SCAN's, whose self-interaction tends to spread a carrier. The trapped hole's energy is taken from its orbital, as calculated in the same structure without that carrier.", "At a charge of −2, it has 4 Zn at 2.48 Å, where Se had 4 Zn at 2.47 Å. At a charge of −1, with one unpaired electron and 60% of the atoms' spin on one Sn and one Zn, it has 4 Zn at 2.51 to 2.67 Å, where Se had 4 Zn at 2.47 Å. At a charge of 0, with two unpaired electrons and 44% of the atoms' spin on one Sn, it has 4 Zn at 2.56 to 2.72 Å, where Se had 4 Zn at 2.47 Å. At a charge of +1, with three unpaired electrons and 47% of the atoms' spin on one Sn, it has 4 Zn at 2.80 Å, where Se had 4 Zn at 2.47 Å. At a charge of +4, it has 3 Se at 2.74 Å and 3 Zn at 3.14 to 3.18 Å, where Se had 4 Zn at 2.47 Å (of which 1 Zn is now 4.77 Å away), and lies 1.7 Å off the site, and 3 Zn atoms have moved 0.8 Å away from the defect's site.", "The defect's own relaxation in DD-RSH-CAM gained 0.02 eV at +4, 0.05 eV at +3, 0.05 eV at +2, 0.02 eV at +1, 0.02 eV at 0, 0.02 eV at −1 and 0.02 eV at −2. With self-interaction taken out, the study in r²SCAN traps a hole 2.39 eV from the valence-band top, at a charge of −1. Methods can differ by half an eV or more on such a carrier, even on one structure.", "Of that relaxation, 0.08 eV is the correction for the cell's size, mostly for the ions' polarisation beyond it. The motion and its forces are only those within the cell. By the forces that set off that motion, the phonons' mean energy is 23 meV, and so the Huang–Rhys factor is 16. That makes the band 0.22 eV wide at half its height in the cold, and 0.34 eV at 300 K. The two states' parabolas cross 1.1 eV up, which is the classical barrier to capture without light. Any error in DD-RSH-CAM's gap passes into these energies. Stiff modes rule the phonons' mean energy, so the Huang–Rhys factor is a lower bound. This hybrid's light, as it's calculated here, wasn't checked against measurement."]}, "run_times": ["HSE06 single point, with a search for lower states, in our DFT code, 2 runs (64 atoms): 235 to 623 s each on 8 vCPUs (AMD EPYC, Intel Xeon).", "HSE06 relaxation, with a search for lower states, in our DFT code, 12 runs (64 atoms): 91 to 1,312 s each on 8 vCPUs (AMD EPYC, Intel Xeon).", "HSE06 band edges of the host in our DFT code (16 atoms): 20 s on 16 vCPUs (AMD EPYC).", "HSE06 relaxation of the host's own cell in our DFT code (16 atoms): 105 s on 8 vCPUs (Intel Xeon).", "HSE06 band edges of the host in our DFT code (16 atoms): 64 s on 8 vCPUs (AMD EPYC).", "DD-RSH-CAM single point, with a search for lower states, in our DFT code, 2 runs (64 atoms): 280 to 1,117 s each on 8 vCPUs (AMD EPYC, Intel Xeon).", "DD-RSH-CAM relaxation, with a search for lower states, in our DFT code, 11 runs (64 atoms): 210 to 2,422 s each on 8 vCPUs (AMD EPYC, Intel Xeon).", "DD-RSH-CAM band edges of the host in our DFT code (16 atoms): 48 s on 16 vCPUs (AMD EPYC).", "DD-RSH-CAM relaxation of the host's own cell in our DFT code (16 atoms): 224 s on 8 vCPUs (Intel Xeon).", "DD-RSH-CAM band edges of the host in our DFT code (16 atoms): 260 s on 8 vCPUs (Intel Xeon).", "HSE06 single point of a reference in our DFT code, 2 runs (2 to 3 atoms): 12 to 17 s each on 8 vCPUs (AMD EPYC).", "r²SCAN single point, with a search for lower states, in our DFT code, 7 runs (64 atoms): 57 to 376 s each on 8 vCPUs (AMD EPYC, Intel Xeon).", "r²SCAN single point of a reference in our DFT code, 2 runs (2 to 3 atoms): 3 to 4 s each on 8 vCPUs (AMD EPYC)."]}